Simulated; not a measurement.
{"formula": "NaLi2CeBi2", "space_group": "P-3m1", "property": "Bader charges", "method": {"name": "r²SCAN+rVV10, with Bader's analysis of the density", "program": "our DFT code", "known_error": "In our tests on over 100 crystals, our DFT code's and VASP's mean charges of an element differed by 0.01 e in the median, and by about 0.3 e at most, in perchlorates, where our DFT code's match a calculation with all the electrons."}, "notes": ["A Bader charge is not an oxidation state: in a salt it's usually smaller, and in an alloy it also counts how the atoms share the space.", "Our own script averages the atoms' charges, and gives any maximum of the density on a bond between two like atoms of a non-metal or metalloid to those atoms.", "The values leave out spin–orbit coupling.", "The remaining notes are on the crystal's structure and ground state.", "r²SCAN leaves the 4f electron of trivalent Ce at the Fermi level, which can make an insulator a metal. A partly filled 4f shell has several states in r²SCAN, and a calculation can end in one that is up to 0.1 eV per atom above the lowest.", "The ground state's two gaps alone don't show whether spin–orbit coupling has inverted the bands.", "In our tests on intermetallic compounds and pnictides of trivalent Ce, HSE06 narrowed the gap in over a third, and widened it in most others. So the gap in r²SCAN+rVV10 can be too wide as well as too narrow.", "With spin–orbit coupling a gap in r²SCAN+rVV10 is usually too narrow, unless the bands are inverted, so it needn't be nearer the real one than the gap without.", "r²SCAN+rVV10 can choose the wrong magnetic order, or give one to a crystal that really has none."], "structure": {"cell": {"a": 4.781, "c": 7.652}, "sites": [["Na", "1a", 0, 0, 0], ["Li", "2d", "1/3", "2/3", 0.1565], ["Ce", "1b", 0, 0, 0.5], ["Bi", "2d", "1/3", "2/3", 0.7463]], "relaxed_in": "r²SCAN+rVV10", "starting_structure": "a calculated one, made by putting other elements into a structure from the Materials Project or the Crystallography Open Database and relaxing it with the learned potential PET-OMat"}, "values": {"mean_charges_e": {"Na": 0.79, "Li": 0.86, "Ce": 1.52, "Bi": -2.01}, "mean_basin_volumes_Å3": {"Na": 9.8, "Li": 4.1, "Ce": 24.8, "Bi": 54.4}}, "ground_state": {"method": "r²SCAN+rVV10", "program": "our DFT code", "energy_above_hull_meV_per_atom": 0, "magnetic_order": "antiferromagnetic"}, "run_times": {"this_property": ["Our DFT code, r²SCAN+rVV10 single point with Bader charges (12 atoms, 144 k-points, spin-polarised): 50 s on 16 vCPUs (Intel Xeon)."]}}